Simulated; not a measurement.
{"formula": "TaCrIr2", "space_group": "P4/mmm", "property": "plasma frequency and Fermi velocity", "method": {"name": "r²SCAN", "program": "The DFT code and BoltzTraP2 26.3.1", "known_error": "In our tests on 28 metals, its plasma frequencies missed the measured ones by 13% in the median and were mostly too high, most of all in the magnets Fe and FeSn, at 1.7 and 2.6 times the measured."}, "notes": ["BoltzTraP2 interpolated the bands from 729 irreducible k-points. The sums over the Fermi surface are at 300 K, without spin–orbit coupling, averaged over magnetic domains. The plasma frequency is Drude's, unscreened. All electrons are taken to have one mean free path λ, which isn't calculated. Correlations that make electrons heavier are left out.", "These are the figures of the magnetic order that is given, and can change much with that order.", "The remaining notes are on the crystal's structure and ground state.", "r²SCAN puts the magnetic metals Cr, Fe and Co too low in energy beside many of their compounds, so one that has been made can seem unstable, most of all where that element is among its competing phases.", "r²SCAN can give a metal moments that are too large, or that the real one lacks, and can choose the wrong order."], "caution": "The crystal's structure or ground state is in some doubt; see the notes after the results.", "structure": {"cell": {"a": 4, "c": 3.71}, "sites": [["Ta", "1a", 0, 0, 0], ["Cr", "1c", 0.5, 0.5, 0], ["Ir", "2e", 0, 0.5, 0.5]], "relaxed_in": "r²SCAN", "starting_structure": "a calculated one from the Alexandria database"}, "values": {"plasma_frequency_eV": 4.11, "rms_fermi_velocity_1e5_m_per_s": 5.47, "resistivity_times_mean_free_path_1e-16_ohm_m2": 17.5, "lowest_plasma_frequency_eV": 3.54, "highest_plasma_frequency_eV": 5.05, "resistivity_times_mean_free_path_along_best_axis_1e-16_ohm_m2": 12.2, "resistivity_times_mean_free_path_along_worst_axis_1e-16_ohm_m2": 22.4}, "ground_state": {"method": "r²SCAN", "program": "dft", "energy_above_hull_meV_per_atom": 6, "magnetic_order": "antiferromagnetic"}, "notes_on_the_results": {"notes": ["The plasma frequency is 3.54 eV in the ab plane and 5.05 along c, with a root mean square of 4.11. On their own k-mesh, these sums have 0.32 states per eV and atom at the Fermi level.", "The resistivity times λ is 22.4 × 10⁻¹⁶ Ω m² in the ab plane and 12.2 along c, with a harmonic mean of 17.5.", "The remaining notes are on the crystal's structure and ground state.", "In its magnetic order, a distortion strains the crystal by up to 0.4%, which is averaged out in the structure that is given."]}, "run_times": {"this_property": ["r²SCAN single point with band energies, 6 runs (8 atoms, 720 k-points, spin-polarised): from 14 s (bands at 294 k-points) to 23 s (bands at 320 k-points) on 16 vCPUs (AMD EPYC), summing to 1.9 min.", "BoltzTraP2, band interpolation and Boltzmann transport, 3 runs (8 atoms, 18 bands): from 8 s (115 irreducible k-points) to 13 s (729 irreducible k-points) on 4 vCPUs (AMD EPYC), summing to 33 s.", "Together these used 33 vCPU-minutes."]}}